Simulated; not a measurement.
{"formula": "Ca3SF3", "space_group": "R-3", "property": "relaxed structure and formation energy", "method": {"name": "r²SCAN", "program": "dft", "known_error": "On oxides and halides in our tests, it missed measured formation enthalpies by 0.07 eV per atom and volumes by 1% on average. Its competing phases and elements may have used any of our builds. Put on one zero, their energies agreed within 0.13 meV per atom in nine of ten, but about one magnetic run in fifty ended in another state."}, "notes": ["A learned potential took the relaxation's first steps, and DFT finished it. No distortion of lower symmetry was looked for, except any that an order of spins or orbitals brings, so the crystal may be unstable against one.", "The hull is built from a list of measured and predicted phases of these elements, in the same method. Most of those were relaxed by a learned potential and then loosely by DFT, which in a few left the potential's cell as it was.", "The formation energy is relative to fcc Ca, orthorhombic S₈ and F₂ molecules.", "Our list of phases has no other structure of this formula, so none was compared.", "The gap in r²SCAN is typically 20 to 30% too narrow, by our tests."], "structure": {"cell": {"a": 6.733, "c": 19.457}, "sites": [["Ca", "18f", -0.0001, 0.3288, 0.4142], ["S", "6c", 0, 0, 0.1666], ["F", "18f", -0.0001, 0.3331, 0.6267]], "relaxed_in": "r²SCAN", "before_relaxation": {"source": "a calculated one from the Alexandria database", "space_group": "R-3", "cell": {"a": 6.792, "c": 19.631}, "sites": [["Ca", "18f", 0.0001, 0.3292, 0.415], ["S", "6c", 0, 0, 0.1667], ["F", "18f", 0.0005, 0.3318, 0.6261]]}}, "values": {"formation_energy_eV_per_atom": -3.363, "energy_above_hull_meV_per_atom": 69, "cohesive_energy_eV_per_atom": 5.05, "band_gap_eV": 1.38, "gap_is_direct": false, "least_direct_gap_eV": 1.6, "density_g_per_cm3": 2.73, "volume_Å3_per_atom": 18.19, "magnetic_order": "none", "dimensions_of_bonding": 3, "is_polar": false, "nearest_neighbours_Å": {"Ca–F": 2.35, "Ca–S": 2.81}, "neighbours": {"Ca": "4 F (1 at 2.35, 2 at 2.37 and 1 at 2.41 Å) and 2 S at 2.81 Å", "S": "6 Ca at 2.81 Å", "F": "4 Ca (1 at 2.35, 2 at 2.37 and 1 at 2.41 Å)"}, "shortest_distances_of_other_pairs_Å": {"Ca–Ca": 3.83}, "lowest_mixture_of_other_formulas": [{"formula": "CaF2", "space_group": "Fm-3m", "share_of_atoms": 0.643, "formation_energy_eV_per_atom": -4.245, "structure_is_from": "the Materials Project"}, {"formula": "CaS", "space_group": "Fm-3m", "share_of_atoms": 0.286, "formation_energy_eV_per_atom": -2.461, "structure_is_from": "the Materials Project"}, {"formula": "Ca", "share_of_atoms": 0.071}], "energy_above_that_mixture_meV_per_atom": 69}, "notes_on_the_results": {"notes": ["Through its 2 S and 4 F, Ca shares edges with 8 Ca, and corners with 6 Ca (Ca–F/S–Ca 91 to 179°).", "No moments survive from a start with parallel spins.", "The band gap is indirect, from the zone-boundary point k = (0, 0.5, 1) to the zone-boundary point k = (0, 0, 1.5). The least direct gap lies at the zone-boundary point k = (0, 0.5, 1). Here k is in the reciprocal axes of the conventional cell."]}, "run_times": {"relaxation_and_ground_state": ["The learned potential PET-MAD, first guess at the structure, which DFT may not use (14 atoms): 14 s on 4 vCPUs (AMD EPYC).", "r²SCAN single point, 2 runs (14 atoms): 11 s (50 k-points, spin-polarised) and 15 s (196 k-points) on 4 vCPUs (AMD EPYC).", "r²SCAN relaxation (14 atoms, 50 k-points, 5 steps): 6 s on 16 vCPUs (AMD EPYC).", "r²SCAN single point with band energies, 2 runs (14 atoms, 50 k-points): 9 s (bands at 11 k-points) and 14 s (bands at 41 k-points) on 4 vCPUs (AMD EPYC).", "Together these used 5.8 vCPU-minutes."]}}